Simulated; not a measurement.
{"title": "H₂O breaking the Si–O back bond of (*O)₃Si(CH₃), on α-cristobalite SiO₂(101) with 4.9 single silanols per nm²", "sort": "cleavage of a back bond", "process": "chemical etching, by neutral molecules or atoms in a vacuum, with no ions, light or solvent", "equation": "(*O)₃Si(CH₃) + H₂O(g) → (*O)₂Si(CH₃)(OH) + *OH", "notation": "A star marks an atom that is bound to the rest of the solid, a dot a dangling bond, and (g) one molecule or atom in the gas.", "surface": "α-cristobalite SiO₂(101) with 4.9 single silanols per nm². On the reacting Si atom, CH₃ took the place of OH.", "molecules": ["H₂O, water"], "series": [{"series": "A molecule breaks one of a surface atom's bonds (the proton's relay: none; the surface: α-cristobalite SiO₂(101) with 4.9 single silanols per nm²; the site: 1; the bond: to *O (a back bond); the atom's end groups: (CH₃); the atom's bonds to the solid: 3)", "what_changes": "the etchant", "here": "H₂O"}, {"series": "A molecule breaks one of a surface atom's bonds (the etchant: H₂O; the proton's relay: none; the surface: α-cristobalite SiO₂(101) with 4.9 single silanols per nm²; the site: 1; the bond: to *O (a back bond); the atom's bonds to the solid: 3)", "what_changes": "the atom's end groups", "here": "(CH₃)"}, {"series": "A molecule breaks one of a surface atom's bonds (the etchant: H₂O; the proton's relay: none; the atom's end groups: (CH₃); the atom's bonds to the solid: 3; the kind of bond: one to the solid)", "what_changes": "the surface and its site", "here": "α-cristobalite SiO₂(101) with 4.9 single silanols per nm²; site 1; (*O)₃Si(CH₃); bond to *O (a back bond)"}], "method": {"slab": "The slab was cut from the bulk crystal, with two sheets of tetrahedra. Its lowest layers are held at the bulk's places, and their cut bonds are capped with H. Its top was annealed with the learned potential PET-MAD-S 1.6, and r²SCAN+rVV10 then chose among several forms. For this record DFT relaxed all but the 40 held atoms of the slab's 114 (Si₃₂CH₁₈O₆₃), in a periodic cell of 12.86 by 12.86 Å at 99° (1.63 nm²) that is 22.5 Å high. The cell's sides and the held atoms' places were set beforehand, with our DFT code, another plane-wave PAW code.", "dft": "Plane-wave PAW DFT in VASP 6.6.1, with a cutoff of 500 eV, the Γ point alone, Gaussian smearing of 0.01 eV and a dipole correction. Each gas is one molecule in a box, at the same cutoff. The PAW datasets are VASP's C_GW_new, H_GW, O_GW_new and Si, whose projectors are applied in real space on slabs. Structures were converged on r²SCAN+rVV10's own forces, to 0.03 eV/Å unless a doubt says otherwise, by our optimiser, in which a learned potential only chooses the next point. Each energy is then a single point from a fresh start, with its total moment held at a whole number. Where a closed shell on a slab had orbitals that polarise easily, or a narrow gap, a start with opposed moments was tried too, and a triplet if that won, if the gap was narrow or, in r²SCAN+rVV10, if one atom had filled and empty levels close together. A molecule with a small gap was tried at other total moments. Other methods began from r²SCAN+rVV10's moments, and on a slab kept an open shell's total. The lowest state is given, and that search can miss a lower one. The values in HSE06-D3(BJ), rev-vdW-DF2 and RPBE are such single points on r²SCAN+rVV10's structures, and not those methods' own minima or saddles. RPBE has no dispersion term, so can put a state that dispersion binds, as it does a large adsorbed molecule, far too high. Short launches in RPBE start each run, seed its spins, and print the charges of r²SCAN+rVV10's orbitals, which they then hold still. Their energies and forces, of which VASP can warn, aren't used. HSE06's exact exchange is on VASP's coarser grid (PRECFOCK = Fast), which by an estimate puts about 1% of such cases off by 0.02 to 0.05 eV, or over 10% of a small value.", "search": "Paths were searched with the potential PET-MAD (PET-MAD-S 1.6, learned from r²SCAN without spin), with D3(BJ) added. From 3 choices of reacting atoms it relaxed 179 poses with the bonds half made, tried to climb from 26 of them to saddles, and drove the bonds from 16 other starts, and found 42 paths, repeats included. 9 of the lowest paths were then tried in DFT. The record gives one that runs downhill from the gas if there is one, and otherwise the lowest, preferring those without side reactions. Each saddle has a negative curvature in DFT, and was followed down on both sides. A lower path, or another reaction altogether, may exist. Any barrier between the gas and the path's start wasn't searched for in DFT. Beside those counts, a second search from 40 new starts, with another learned potential, offered DFT two further paths. The lowest product was also sought by a second search, from new starts. DFT also relaxed an adsorbed form that an earlier search had met on this surface, for this step or another. That gave the adsorbed complex, in which the gas lies 5.5 Å from the nearest of the surface's reacting atoms.", "clusters": "A value “on a cluster” is the slab's in HSE06-D3(BJ), plus the named method's less HSE06-D3(BJ)'s on CH10O4Si2, which is cut from each structure around the reacting atoms, with H on its 5 cut bonds. A gas is its own cluster. Those runs are PySCF's, all-electron and scalar-relativistic (X2C), with density fitting and no counterpoise correction. The functionals are in x2c-TZVPPall with added diffuse functions, and the VV10 and rVV10 terms are evaluated on densities that were converged without them. CCSD(T) is on restricted Hartree–Fock orbitals in x2c-TZVPPall, with a frozen core, and without the empty natural orbitals that MP2 and HSE06 hardly fill. MP2 adds those orbitals and the step to x2c-QZVPPall with diffuse functions, without extrapolating. Whatever the cluster leaves out, such as most of a molecule's binding by dispersion, stays the hybrid's. As a test of the cut, the change from r²SCAN+rVV10 to HSE06-D3(BJ) in the barrier differs by 0.02 eV between cluster and slab, or 1% of that value. In six steps of deposition, ωB97M-V's values on a cluster lay a mean 0.07 eV (6%) from its values on the whole slab in our DFT code, mostly binding more, and 0.19 eV (25%) for one adsorption.", "zero_point_terms": "They are harmonic, from the vibrations of 12 atoms at and around the reacting bonds, with all the others held. DFT's are from central differences of 0.03 Å, which soften the turning of an X–H, so that a free H₂'s or HF's reads up to about 200i cm⁻¹. "}, "known_errors": ["Where 17 saddles from the same search were set against experiments, mostly for small molecules on silicon and metals, r²SCAN+rVV10's energy from the gas was off by 0.38 eV on average (70% of their mean size), and too low in 16. Against seven measured activation energies of eliminations from silanes, halodisilanes and germanes in the gas, r²SCAN+rVV10 with zero-point terms was off by 0.18 eV on average (8%), and missed our mark on the changes between like reactions (0.28 eV off, or about 100% of their mean size). On those molecules ωB97M-V (7%) and CCSD(T) (5%) met our marks. The highest step of one atom's removal didn't predict the measured activation energies of eight whole etches of Si and SiO₂, and missed our mark. Three of those, all by halogens or their atoms, had a stage for which no path to a stable product was found, and the other five were off by 0.8 eV on average (about 80%). These checks, and any counts of repeated searches, are from calculations in our DFT code, another code. The quickest 26 of 28 steps that were searched afresh in both codes had the same sort of outcome, though in one a search found only a part of the path. Their r²SCAN+rVV10 barriers and other energies differed by a mean 0.018 eV (under 2%), and by at most 0.05 eV but for two reaction energies (0.13 and 0.28 eV), whose searches probably found different products. The other 2 weren't compared.", "In a random 44 steps with a whole barrier, a harder search from another seed moved that by a mean 0.04 eV (3%), and lowered no highest saddle by over 0.05 eV, but in two it found only a barrier 0.3 or 0.5 eV (5 or 48%) higher. Of eight with a partial or stray path, it lowered one by 1.05 eV (75% of those barriers' mean). Of 11 with no barrier, it gave a saddle in one. ", "Energies are electronic ones, extrapolated to no smearing, with no zero-point, thermal or entropy terms and no spin–orbit coupling. They hold for this slab and coverage, and the slab's size wasn't varied for this case."], "reacting_bonds": {"mechanism_searched": "The reacting Si atom gains OH, and the O atom from which it parts gains H.", "site_and_mechanism": "directly", "bonds_to_form": ["Si81–O115", "O57–H116"], "bonds_to_break": ["O115–H116", "Si81–O57"]}, "outcome": "One saddle was found on the path.", "values": [{"quantity": "barrier", "definition": "The energy of the saddle less that of the adsorbed complex. The path itself starts 0.11 eV above the latter, and no barrier between those two was calculated.", "eV": {"r²SCAN+rVV10": 2.09, "CCSD(T) on a cluster": 2.38, "HSE06-D3(BJ)": 2.23, "rev-vdW-DF2": 1.99, "RPBE": 2.27, "ωB97M-V on a cluster": 2.27}, "agreement": "The slab's 3 methods with dispersion span 0.24 eV, or 11% of r²SCAN+rVV10's value.", "zero_point_term_to_add_eV": {"r²SCAN+rVV10": -0.1}}, {"quantity": "saddle's energy from the gas", "definition": "The energy of the saddle less that of the reactants apart. It's negative where the saddle lies below the gas's level.", "eV": {"r²SCAN+rVV10": 1.37, "CCSD(T) on a cluster": 1.68, "HSE06-D3(BJ)": 1.52, "rev-vdW-DF2": 1.33, "RPBE": 1.89, "ωB97M-V on a cluster": 1.56}, "agreement": "The slab's 3 methods with dispersion agree on the sign, and span 0.19 eV, or 14% of r²SCAN+rVV10's value. RPBE, without dispersion, has the same sign as r²SCAN+rVV10.", "zero_point_term_to_add_eV": {"r²SCAN+rVV10": 0.0}}, {"quantity": "reverse barrier", "definition": "The energy of the saddle less that of the path's end.", "eV": {"r²SCAN+rVV10": 1.48, "CCSD(T) on a cluster": 1.61, "HSE06-D3(BJ)": 1.51, "rev-vdW-DF2": 1.38, "RPBE": 1.49, "ωB97M-V on a cluster": 1.56}, "agreement": "The slab's 3 methods with dispersion span 0.13 eV, or 9% of r²SCAN+rVV10's value.", "zero_point_term_to_add_eV": {"r²SCAN+rVV10": -0.09}}, {"quantity": "adsorption energy", "definition": "The energy of the adsorbed complex less that of the reactants apart. It's negative where the gas binds, before it reacts. Only places near the reacting sites were searched.", "eV": {"r²SCAN+rVV10": -0.72, "CCSD(T) on a cluster": -0.7, "HSE06-D3(BJ)": -0.71, "rev-vdW-DF2": -0.66, "RPBE": -0.38, "ωB97M-V on a cluster": -0.7}, "agreement": "The slab's 3 methods with dispersion agree on the sign, and span 0.06 eV, or 8% of r²SCAN+rVV10's value. RPBE, without dispersion, has the same sign as r²SCAN+rVV10.", "zero_point_term_to_add_eV": {"r²SCAN+rVV10": 0.1}}, {"quantity": "reaction energy", "definition": "The energy of the path's end less that of the reactants apart. It's negative where the step releases energy. The product is the minimum in which this path ends, and may not be the lowest.", "eV": {"r²SCAN+rVV10": -0.11, "CCSD(T) on a cluster": 0.07, "HSE06-D3(BJ)": 0.01, "rev-vdW-DF2": -0.05, "RPBE": 0.4, "ωB97M-V on a cluster": 0.0}, "agreement": "The slab's 3 methods with dispersion lie on both sides of zero, and span 0.12 eV, or 109% of r²SCAN+rVV10's value. RPBE, without dispersion, has the opposite sign to r²SCAN+rVV10. CCSD(T) on a cluster has the opposite sign to r²SCAN+rVV10.", "zero_point_term_to_add_eV": {"r²SCAN+rVV10": 0.08}}, {"quantity": "reaction energy to the lowest product found", "definition": "The same equation's energy, to the lowest product of a separate search over sites and conformers, which a learned potential proposed and DFT relaxed. No path to that product was calculated. This case's series take this value. Its route or site: directly. In it O57 is bonded to H116 and Si53; Si81 is bonded to O78, O85, O115 and C111; O115 is bonded to H117 and Si81; H116 is bonded to O57.", "eV": {"r²SCAN+rVV10": -0.19, "HSE06-D3(BJ)": -0.07, "rev-vdW-DF2": -0.12, "RPBE": 0.35}, "agreement": "The slab's 3 methods with dispersion agree on the sign, and span 0.12 eV, or 63% of r²SCAN+rVV10's value. RPBE, without dispersion, has the opposite sign to r²SCAN+rVV10."}], "rate_constants": {"about": "log₁₀ of rates in s⁻¹ over one saddle at one site, by harmonic transition-state theory. Each takes its method's energies, and r²SCAN+rVV10's quantum vibrations of the atoms that the zero-point terms cover, with those under 50 cm⁻¹ raised to that. The spread is that of the methods with dispersion. It isn't the whole error, since tunnelling, other paths, anharmonic motion and the other atoms' entropy are left out. None is given where a barrier is too low for the theory, or from a molecule that the method binds by under 3kT. They haven't been checked against measurements, and aren't rates of growth or etching.", "tables": [{"of": "From the gas over the saddle. It's for a free site and an ideal gas at 1 Torr, and holds while adsorbed molecules mostly desorb again. None is given where they would mostly fill the site.", "rates": [{"celsius": 25, "log10_per_second": {"r²SCAN+rVV10": null, "CCSD(T) on a cluster": null, "HSE06-D3(BJ)": null, "rev-vdW-DF2": -20.0, "RPBE": -29.5, "ωB97M-V on a cluster": null}}, {"celsius": 250, "log10_per_second": {"r²SCAN+rVV10": -11.0, "CCSD(T) on a cluster": -14.0, "HSE06-D3(BJ)": -12.5, "rev-vdW-DF2": -10.6, "RPBE": -16.0, "ωB97M-V on a cluster": -12.9}, "spread_in_decades": 3.4}, {"celsius": 600, "log10_per_second": {"r²SCAN+rVV10": -5.7, "CCSD(T) on a cluster": -7.5, "HSE06-D3(BJ)": -6.6, "rev-vdW-DF2": -5.5, "RPBE": -8.7, "ωB97M-V on a cluster": -6.8}, "spread_in_decades": 2.0}]}, {"of": "From the adsorbed complex over the saddle. The molecule can desorb instead, so this doesn't rank gases by how readily they react.", "rates": [{"celsius": 25, "log10_per_second": {"r²SCAN+rVV10": -21.3, "CCSD(T) on a cluster": -26.1, "HSE06-D3(BJ)": -23.6, "rev-vdW-DF2": -19.5, "RPBE": -24.3, "ωB97M-V on a cluster": -24.2}, "spread_in_decades": 6.6}, {"celsius": 250, "log10_per_second": {"r²SCAN+rVV10": -6.9, "CCSD(T) on a cluster": -9.6, "HSE06-D3(BJ)": -8.2, "rev-vdW-DF2": -5.9, "RPBE": -8.6, "ωB97M-V on a cluster": -8.5}, "spread_in_decades": 3.7}, {"celsius": 600, "log10_per_second": {"r²SCAN+rVV10": 0.8, "CCSD(T) on a cluster": -0.9, "HSE06-D3(BJ)": 0.0, "rev-vdW-DF2": 1.4, "RPBE": -0.2, "ωB97M-V on a cluster": -0.2}, "spread_in_decades": 2.3}]}, {"of": "Backwards from the path's end over the saddle.", "rates": [{"celsius": 25, "log10_per_second": {"r²SCAN+rVV10": -11.3, "CCSD(T) on a cluster": -13.5, "HSE06-D3(BJ)": -11.7, "rev-vdW-DF2": -9.5, "RPBE": -11.4, "ωB97M-V on a cluster": -12.6}, "spread_in_decades": 4.0}, {"celsius": 250, "log10_per_second": {"r²SCAN+rVV10": -1.2, "CCSD(T) on a cluster": -2.4, "HSE06-D3(BJ)": -1.4, "rev-vdW-DF2": -0.2, "RPBE": -1.3, "ωB97M-V on a cluster": -1.9}, "spread_in_decades": 2.2}, {"celsius": 600, "log10_per_second": {"r²SCAN+rVV10": 4.2, "CCSD(T) on a cluster": 3.4, "HSE06-D3(BJ)": 4.0, "rev-vdW-DF2": 4.8, "RPBE": 4.1, "ωB97M-V on a cluster": 3.7}, "spread_in_decades": 1.4}]}]}, "states": {"about": "All of these are r²SCAN+rVV10's, unless a key names another method. An atom's number is its place in the cell, and a bonded neighbour is any atom within about 1.3 times the sum of the covalent radii, which at a saddle can be a mere contact. Energies count from the surface before the step, with any arriving gas far away. An imaginary wavenumber is from DFT's curvature along a direction that the optimiser's model gave, so its size is roughly a lower limit. Stiff vibrations are the harmonic ones above 1300 cm⁻¹, of the atoms around the reacting bonds alone. A slab's gap and edges are those of the whole thin slab at its k-points, surface states and underside included, so they aren't the material's own. Where a molecule has no bound empty level, its LUMO is a state of its box. The dipole is the whole cell's, and is positive where its positive end is on top. Bader's charges are from VASP's smooth valence density, in basins that critic2 found, and in tests lay up to 0.23 e from those of our DFT code (about 6% of Si's, and 10% of H's). ", "in_order": [{"state": "the surface before the step", "is": "a minimum", "lengths_Å": {"Si81–O57": 1.64}, "stiff_vibrations_per_cm": [1433, 1441, 3029, 3111, 3119], "bonded_neighbours_Å": {"O57": "Si53 1.61, Si81 1.64", "Si81": "O85 1.63, O78 1.63, O57 1.64, C111 1.83"}, "bader_charges_e": {"O57": -1.63, "Si81": 3.14}, "gap_eV": {"r²SCAN+rVV10": 6.63, "HSE06-D3(BJ)": 7.56}, "band_edges_from_the_vacuum_eV": {"r²SCAN+rVV10": {"highest_filled": -7.98, "lowest_empty": -1.35}, "HSE06-D3(BJ)": {"highest_filled": -8.83, "lowest_empty": -1.27}}, "dipole_e_Å": 0.15, "angles_deg": {"Si81–O57–Si53": 139}}, {"state": "the arriving gas", "is": "a molecule of H₂O", "lengths_Å": {"O115–H116": 0.96}, "stiff_vibrations_per_cm": [1629, 3778, 3882], "bonded_neighbours_Å": {"O115": "H116 0.96, H117 0.96", "H116": "O115 0.96"}, "bader_charges_e": {"O115": -1.25, "H116": 0.62}, "homo_lumo_gap_eV": {"r²SCAN+rVV10": 7.19, "HSE06-D3(BJ)": 7.95}}, {"state": "the adsorbed complex", "is": "a minimum off the path, the lowest that was found with the gas whole, which may lie at another site", "energy_eV": -0.72, "lengths_Å": {"O115–H116": 0.96, "O115–H110": 1.79, "H117–O100": 1.8}, "stiff_vibrations_per_cm": [1433, 1441, 1651, 3028, 3110, 3120, 3421, 3834], "bonded_neighbours_Å": {"O100": "H104 0.97, Si76 1.65", "H110": "O107 0.97", "O115": "H116 0.96, H117 0.98", "H116": "O115 0.96", "H117": "O115 0.98"}, "bader_charges_e": {"O100": -1.49, "H110": 0.71, "O115": -1.32, "H116": 0.65, "H117": 0.7, "sum over the atoms from the gas": 0.02}, "gap_eV": {"r²SCAN+rVV10": 6.51, "HSE06-D3(BJ)": 7.44}, "dipole_e_Å": 0.44}, {"state": "the path's start", "is": "a minimum", "energy_eV": -0.61, "lengths_Å": {"Si81–O115": 4.7, "O57–H116": 4.38, "O115–H116": 0.97, "Si81–O57": 1.64}}, {"state": "the saddle", "is": "a saddle", "energy_eV": 1.37, "lengths_Å": {"Si81–O115": 1.9, "O57–H116": 1.21, "O115–H116": 1.2, "Si81–O57": 2.0}, "angles_deg": {"H116–O115–Si81": 78, "O57–Si81–O115": 70, "O115–H116–O57": 136, "Si81–O57–H116": 74}, "imaginary_wavenumber_per_cm": 748, "stiff_vibrations_per_cm": [1415, 1445, 1449, 1819, 3018, 3094, 3113, 3667], "bonded_neighbours_Å": {"O57": "H116 1.21, Si53 1.63, Si81 2.00", "Si81": "O78 1.63, O85 1.64, O115 1.90, O57 2.00, C111 1.86", "O115": "H117 0.97, H116 1.20, Si81 1.90", "H116": "O115 1.20, O57 1.21"}, "bader_charges_e": {"O57": -1.54, "Si81": 3.12, "O115": -1.39, "H116": 0.64, "sum over the atoms from the gas": -0.08}, "gap_eV": {"r²SCAN+rVV10": 6.3, "HSE06-D3(BJ)": 7.17}, "dipole_e_Å": 0.11}, {"state": "the path's end", "is": "a minimum", "energy_eV": -0.11, "lengths_Å": {"Si81–O115": 1.67, "O57–H116": 0.97, "O115–H116": 1.84, "Si81–O57": 3.18}, "stiff_vibrations_per_cm": [1433, 1443, 3031, 3109, 3129, 3571, 3814], "bonded_neighbours_Å": {"O57": "H116 0.97, Si53 1.61", "Si81": "O78 1.61, O85 1.62, O115 1.67, C111 1.83", "O115": "H117 0.96, Si81 1.67", "H116": "O57 0.97"}, "bader_charges_e": {"O57": -1.5, "Si81": 3.13, "O115": -1.44, "H116": 0.68, "sum over the atoms from the gas": -0.11}, "gap_eV": {"r²SCAN+rVV10": 6.45, "HSE06-D3(BJ)": 7.45}, "dipole_e_Å": 0.26}]}, "structures": {"about": "Positions in Å of the reacting groups and the atoms that hold them, with the vacuum along +z. The minima and saddles are r²SCAN+rVV10's. The slab is periodic in its plane, so two bonded atoms may be printed a cell apart.", "the path's start": "Si53 6.25 9.97 11.30; O57 5.27 11.19 11.68; O78 3.71 13.14 12.44; Si81 5.08 12.33 12.83; O85 6.32 13.38 12.83; C111 4.96 11.63 14.52; O115 2.63 9.09 15.21; H116 3.44 8.72 14.80; H117 2.66 8.83 16.13", "the saddle": "Si53 6.27 9.92 11.29; O57 5.19 11.04 11.77; O78 3.71 13.14 12.45; Si81 4.97 12.42 13.21; O85 6.40 13.09 12.76; C111 5.00 12.96 14.99; O115 4.03 10.83 13.68; H116 4.41 10.57 12.57; H117 4.47 10.17 14.24", "the path's end": "Si53 6.22 9.85 11.25; O57 5.03 10.90 11.49; O78 3.58 13.42 12.43; Si81 4.76 13.32 13.53; O85 6.23 13.48 12.88; C111 4.52 14.50 14.92; O115 4.55 11.76 14.07; H116 4.72 10.97 12.41; H117 5.22 11.36 14.63"}, "run_times": ["relaxations with the learned potential PET-MAD and D3(BJ) (114 atoms): 119 s on 8 vCPUs (AMD EPYC).", "search for the lowest product with the learned potential PET-MAD and D3(BJ) (117 atoms): 536 s on 16 vCPUs (AMD EPYC).", "search for the step's paths with the learned potential PET-MAD and D3(BJ) (117 atoms): 3,626 s on 16 vCPUs (AMD EPYC).", "starts for a second search with the learned potential PET-MAD and D3(BJ) (117 atoms): 496 s on 8 vCPUs (AMD EPYC).", "searches for saddles and their ends with a learned potential, and not DFT (117 atoms): 70 s on one shared H100.", "single points on a second search's paths with the learned potential PET-MAD and D3(BJ) (117 atoms): 111 s on 4 vCPUs (AMD EPYC).", "first guesses at the step's saddles with the learned potential PET-MAD and D3(BJ) (117 atoms): 518 s on 16 vCPUs (AMD EPYC).", "relaxations with a learned potential, and not DFT (117 atoms): 25 s on one shared H100.", "checks of the proposed structures with the learned potential PET-MAD and D3(BJ) (117 atoms): 25 s on 8 vCPUs (AMD EPYC).", "single points of a molecule or a capped cluster in HSE06-D3(BJ), ωB97M-V, r²SCAN+rVV10, in a triple-zeta basis, in PySCF, 5 runs (3 to 17 atoms): 12 to 127 s each on 8 vCPUs (AMD EPYC, Intel Xeon).", "CCSD(T) of a molecule or a capped cluster in a triple-zeta basis, with MP2 in a quadruple-zeta one, in PySCF, 2 runs (3 to 14 atoms): 6 to 155 s each on 8 vCPUs (AMD EPYC, Intel Xeon).", "CCSD(T) of a molecule or a capped cluster in a triple-zeta basis, with MP2 in a quadruple-zeta one, in PySCF, 3 runs (17 atoms): 229 to 253 s each on 16 vCPUs (AMD EPYC)."]}